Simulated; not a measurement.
{"formula": "La2MgMoO6", "space_group": "P-1", "property": "band gap", "method": {"name": "HSE06, without phonons or spin–orbit coupling", "program": "dft", "known_error": "In our one test on a magnet of a 4d or 5d metal HSE06's gap was about 2 eV wider than the measured one, and in 44 magnetic insulators of 3d metals it missed by 0.7 eV on average."}, "notes": ["Those differ slightly, which adds to the error of any difference between the runs, and can by itself fail a check.", "Whether the gap is direct is judged in the zone of the magnetic cell, which is twice as large as the crystal's primitive cell and folds its bands.", "An atomic sphere holds only a third to three quarters of a 4d or 5d ion's spin.", "The remaining notes are on the crystal's structure and ground state.", "The gap in r²SCAN+U may be too narrow, but a U on Mo or W can also open a gap in a crystal that is really a metal.", "r²SCAN+U can choose the wrong magnetic order, or give one to a crystal that really has none.", "With a U, an order of the d orbitals can distort a crystal far more than it really does."], "caution": "Some of these results are doubtful; see the notes after them.", "structure": {"cell": {"a": 5.598, "b": 5.604, "c": 5.607, "alpha": 119.79, "beta": 118.8, "gamma": 90.17}, "sites": [["La", "2i", 0.2357, 0.7377, 0.4898], ["Mg", "1a", 0, 0, 0], ["Mo", "1e", 0.5, 0.5, 0], ["O", "2i", 0.1912, 0.3008, 0.9862], ["O", "2i", 0.1987, 0.3063, 0.4966], ["O", "2i", 0.3488, 0.8392, 0.0887]], "relaxed_in": "r²SCAN+U (U = 2.7 eV on Mo)", "starting_structure": "a calculated one from the Materials Project"}, "values": {"band_gap_eV": 1.79, "gap_type": "indirect, but nearly direct", "least_direct_gap_eV": 1.81, "sizes_of_the_largest_moments_within_atomic_spheres_μB": {"Mo": 1.04}}, "ground_state": {"method": "r²SCAN+U", "program": "dft", "energy_above_hull_meV_per_atom": 0, "band_gap_eV": 1.56, "magnetic_order": "antiferromagnetic"}, "notes_on_the_results": {"notes": ["HSE06 can hold up moments and open a false gap in a compound of a 4d or 5d metal that is really a metal, as many ruthenates and molybdates are.", "The remaining notes are on the crystal's structure and ground state.", "The crystal's relaxation began in space group R-3 with 10 atoms in the primitive cell, and didn't keep that symmetry.", "Learned potentials relaxed some other structures of this formula and put them higher, and DFT didn't calculate them, so one may still be lower."]}, "run_times": {"this_property": ["HSE06 single point with band energies (20 atoms, 36 k-points, bands at 6 k-points, spin-polarised): 52 s on 16 vCPUs (AMD EPYC).", "PBEsol+U single point, 2 runs (20 atoms, 12 k-points, spin-polarised): 8 to 11 s each on 4 vCPUs.", "PBEsol+U search for the lowest filling of the orbitals (20 atoms, 12 k-points, spin-polarised, light settings): 47 s on 4 vCPUs (Intel Xeon 6975P-C).", "HSE06 single point with band energies (20 atoms, 36 k-points, bands at 6 k-points, spin-polarised): 5.7 min on 16 vCPUs (AMD EPYC).", "Together these used 1.8 vCPU-hours."]}}